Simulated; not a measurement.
{"material": "amorphous Al₆₁Li₂₀Sr₁₉ oxide", "family": "silicate glasses and oxynitrides", "design": {"base": "Al", "second": "Sr", "second_percent": 19, "third": "Li", "third_percent": 20, "fourth": null, "fourth_percent": 0, "nitrogen": 0}, "nominal_atomic_percent": {"Al": 27.66, "Li": 9.07, "O": 54.65, "Sr": 8.62}, "method": "One cell of this glass, which learned potentials quenched from the melt and DFT then relaxed. One cell's values scatter about the glass's. Springs kept the hot anions from pairing. So fast a quench leaves more disorder than a real glass has, and the composition may really crystallise or unmix. VASP then calculated the cells in r²SCAN+rVV10 at one k-point, without spin. A cell counts as relaxed if no force is over 0.15 eV/Å. A learned potential proposes how the ions follow a strain or a field, and directions in which it slides are pinned. That can leave one cell's modulus a fifth too high. The moduli are Voigt's averages, an upper bound. Neighbours are counted within 1.32 times the cation's usual distance to its three nearest anions, and their means are over the cations. The mean bond length averages each kind of bond's median. The formation energy is from the elements' crystals and molecules, whose runs had their own cutoff and k-meshes, with no correction. The electrons' responses are plain r²SCAN's. The spectrum is of independent electrons on a finer mesh, with the empty bands raised by HSE06's shift. Tauc's line is fitted where α is 30,000 to 200,000 per cm, and no gap is given where it ends well below the cells' lowest transitions. The index is at 633 nm, from ε∞ in a finite field, with that spectrum's dispersion.", "check_against_measurements": {"summary": "Against measurements on dense films and bulk glasses of oxides and oxynitrides, this method's mean error, and its root-mean-square error in a change, were: density 1% low and 5% (45 cases); Young's modulus 18% low and 21% (29 cases); index 1% high and 3% (34 cases); dielectric constant κ 3% low and 37% (76 cases); Tauc gap 13% low and 23% (31 cases, and 1 with no value). Over amorphous materials of all sorts, they were 1% high and 2% for 50 bond lengths, and 1% high and 13% for 53 coordination numbers. No formation energy or thermal conductivity was compared.", "properties": {"density": {"bar": "met", "least_change_taken_as_resolved": "12%"}, "Young's modulus": {"bar": "missed, with an error in a change of 21% (23% among films), against a bar of 11% and 64% for predicting no change", "least_change_taken_as_resolved": "26%"}, "refractive index": {"bar": "missed, with an error in a change of 4.1% among films, against a bar of 3.5% and 19% for predicting no change", "least_change_taken_as_resolved": "7%"}, "dielectric constant κ": {"bar": "missed, with an error in a change of 37% (45% among films), against a bar of 15% and 90% for predicting no change", "least_change_taken_as_resolved": "45%"}, "Tauc gap": {"bar": "missed, with an error in a change of 23%, against a bar of 9% and 39% for predicting no change", "least_change_taken_as_resolved": "26%"}, "mean bond length": {"bar": "missed, with an error in a change of 2.7% among films, against a bar of 2% and 22% for predicting no change", "least_change_taken_as_resolved": "4%"}, "mean coordination number": {"bar": "missed, with an error in a change of 13% (15% among films), against a bar of 10% and 69% for predicting no change", "least_change_taken_as_resolved": "17%"}}}, "atoms_in_the_cell": {"Al": 27, "Li": 9, "O": 54, "Sr": 9}, "density_g_per_cm3": 3.282, "youngs_modulus_gpa": 94.195, "mean_coordination": 4.6, "mean_bond_length_angstrom": 2.043, "formation_energy_ev_per_atom": -3.103, "static_dielectric_constant": 8.887, "refractive_index": 1.67, "tauc_gap_ev": 5.039, "bulk_modulus_gpa": 61.237, "shear_modulus_gpa": 37.871, "electronic_dielectric_constant": 2.741, "hse06_gap_between_levels_at_gamma_ev": 5.127, "failures": [], "structure_from_the_learned_potential": {"cubic_cell_side_angstrom": 10.735, "positions_angstrom": {"Al": [[6.9, 0.056, 5.44], [3.656, 7.739, 0.374], [1.13, 8.244, 6.876], [8.729, 6.991, 2.688], [1.274, 0.368, 5.3], [3.991, 6.592, 5.694], [4.286, 1.802, 5.316], [6.193, 8.266, 7.275], [3.037, 5.916, 2.93], [9.524, 1.104, 7.014], [5.042, 10.562, 8.109], [5.723, 9.976, 0.112], [3.557, 8.213, 8.573], [4.284, 3.571, 1.173], [4.531, 3.944, 7.156], [6.975, 5.716, 7.384], [0.221, 6.186, 4.674], [9.759, 4.981, 8.957], [7.005, 1.958, 1.519], [4.993, 5.356, 9.723], [3.329, 9.573, 5.83], [3.052, 0.724, 0.106], [1.049, 9.527, 9.781], [7.634, 10.086, 2.38], [9.343, 4.205, 1.24], [9.78, 4.121, 6.534], [7.515, 0.877, 9.262]], "Li": [[1.794, 5.618, 7.412], [5.253, 2.251, 9.426], [10.502, 7.244, 0.378], [9.735, 7.523, 7.999], [2.735, 4.385, 4.933], [7.24, 4.024, 10.294], [6.964, 2.525, 6.698], [1.539, 4.047, 0.839], [4.69, 0.74, 2.458]], "O": [[2.956, 4.48, 1.941], [3.972, 8.256, 4.973], [2.676, 7.45, 7.226], [2.935, 7.326, 1.885], [7.271, 10.035, 9.999], [3.434, 9.949, 7.556], [3.144, 0.433, 5.039], [8.095, 8.471, 1.89], [1.857, 5.945, 4.206], [3.849, 6.687, 9.678], [5.363, 4.788, 0.578], [3.126, 2.512, 0.256], [5.237, 8.397, 0.693], [5.293, 8.764, 8.701], [3.714, 3.025, 4.284], [8.448, 0.873, 2.111], [5.855, 9.805, 6.483], [7.963, 3.443, 2.096], [9.169, 1.043, 8.723], [4.369, 3.963, 8.886], [5.519, 6.777, 6.667], [8.928, 2.612, 6.297], [0.3, 4.236, 7.86], [10.271, 4.585, 4.933], [8.554, 10.728, 6.059], [0.051, 7.018, 6.268], [8.658, 5.074, 7.499], [6.183, 4.25, 6.591], [3.958, 2.27, 6.958], [3.368, 5.067, 6.476], [7.049, 2.075, 10.484], [9.237, 3.915, 10.233], [9.274, 5.952, 1.412], [6.15, 0.018, 1.639], [0.047, 3.243, 1.696], [4.552, 0.286, 9.916], [7.118, 9.773, 4.031], [1.498, 9.366, 5.572], [0.11, 9.202, 0.47], [9.998, 6.582, 9.502], [5.369, 2.499, 2.066], [0.553, 0.655, 3.773], [0.532, 1.171, 6.636], [1.539, 0.534, 9.91], [2.673, 8.798, 10.035], [4.446, 5.918, 4.012], [6.268, 1.14, 8.055], [7.517, 6.551, 3.857], [10.219, 7.39, 3.595], [7.784, 7.6, 7.458], [3.014, 0.123, 1.731], [0.4, 8.986, 8.244], [6.037, 1.535, 5.093], [6.596, 5.696, 9.121]], "Sr": [[2.121, 2.182, 2.766], [1.936, 2.361, 8.285], [1.298, 9.17, 2.612], [6.196, 4.269, 3.898], [7.773, 7.602, 10.254], [5.597, 7.927, 3.154], [8.781, 8.358, 5.34], [10.065, 1.159, 0.27], [9.496, 2.322, 3.825]]}}, "structure_relaxed_by_dft": {"cubic_cell_side_angstrom": 10.733, "positions_angstrom": {"Al": [[6.902, 0.058, 5.433], [3.648, 7.736, 0.372], [1.127, 8.246, 6.877], [8.734, 6.986, 2.689], [1.276, 0.37, 5.296], [3.993, 6.594, 5.684], [4.282, 1.801, 5.316], [6.196, 8.263, 7.273], [3.035, 5.91, 2.931], [9.527, 1.107, 7.011], [5.051, 10.558, 8.099], [5.718, 9.978, 0.116], [3.561, 8.219, 8.567], [4.279, 3.575, 1.161], [4.531, 3.948, 7.158], [6.977, 5.716, 7.377], [0.223, 6.19, 4.674], [9.746, 4.983, 8.958], [6.99, 1.943, 1.519], [4.996, 5.364, 9.724], [3.326, 9.567, 5.827], [3.051, 0.725, 0.101], [1.051, 9.523, 9.785], [7.627, 10.077, 2.38], [9.338, 4.193, 1.239], [9.785, 4.121, 6.534], [7.522, 0.879, 9.26]], "Li": [[1.786, 5.63, 7.416], [5.262, 2.248, 9.412], [10.507, 7.245, 0.397], [9.726, 7.523, 7.994], [2.698, 4.378, 4.956], [7.23, 4.029, 10.312], [6.966, 2.526, 6.701], [1.551, 4.016, 0.799], [4.678, 0.735, 2.481]], "O": [[2.95, 4.477, 1.938], [3.966, 8.255, 4.957], [2.683, 7.467, 7.213], [2.929, 7.319, 1.884], [7.268, 10.04, 10.005], [3.442, 9.952, 7.551], [3.142, 0.434, 5.041], [8.087, 8.459, 1.888], [1.862, 5.954, 4.212], [3.85, 6.691, 9.669], [5.36, 4.807, 0.591], [3.116, 2.515, 0.247], [5.23, 8.398, 0.696], [5.295, 8.763, 8.695], [3.694, 3.029, 4.296], [8.44, 0.866, 2.118], [5.869, 9.803, 6.481], [7.951, 3.431, 2.089], [9.176, 1.04, 8.722], [4.38, 3.963, 8.893], [5.526, 6.781, 6.648], [8.929, 2.615, 6.297], [0.298, 4.235, 7.87], [10.273, 4.588, 4.931], [8.563, 0.003, 6.039], [0.054, 7.015, 6.27], [8.659, 5.08, 7.488], [6.18, 4.254, 6.587], [3.968, 2.272, 6.962], [3.369, 5.076, 6.482], [7.038, 2.069, 10.481], [9.215, 3.92, 10.23], [9.281, 5.938, 1.425], [6.146, 0.027, 1.641], [0.043, 3.223, 1.688], [4.549, 0.286, 9.91], [7.117, 9.76, 4.031], [1.492, 9.367, 5.572], [0.115, 9.214, 0.486], [9.988, 6.584, 9.511], [5.354, 2.499, 2.057], [0.553, 0.658, 3.766], [0.538, 1.181, 6.63], [1.539, 0.531, 9.906], [2.672, 8.795, 10.031], [4.447, 5.914, 4.006], [6.278, 1.133, 8.048], [7.524, 6.537, 3.86], [10.217, 7.4, 3.6], [7.785, 7.596, 7.462], [3.011, 0.119, 1.727], [0.402, 8.987, 8.247], [6.03, 1.531, 5.078], [6.597, 5.7, 9.116]], "Sr": [[2.117, 2.184, 2.758], [1.944, 2.355, 8.289], [1.309, 9.162, 2.632], [6.188, 4.262, 3.885], [7.776, 7.608, 10.24], [5.605, 7.914, 3.156], [8.77, 8.353, 5.343], [10.071, 1.123, 0.291], [9.49, 2.319, 3.823]]}}, "run_times": ["melt and quench on the learned potential PET-MAD-S 1.6 (with VASP's single points, to correct its pressure), 6 runs (97 to 104 atoms): 2,669 to 3,141 s each on 4 vCPUs (Intel Xeon).", "r²SCAN+rVV10 relaxation in VASP, 6 runs (97 to 104 atoms): 195 to 380 s each on 16 vCPUs (AMD EPYC, Intel Xeon).", "r²SCAN response to a field in VASP, 4 runs (97 to 99 atoms): 682 to 5,268 s each on 16 vCPUs (AMD EPYC, Intel Xeon).", "r²SCAN+rVV10 force constants in VASP, 4 runs (97 to 99 atoms): 382 to 772 s each on 16 vCPUs (AMD EPYC, Intel Xeon).", "r²SCAN+rVV10 elastic constants in VASP, 6 runs (97 to 104 atoms): 715 to 1,340 s each on 16 vCPUs (AMD EPYC, Intel Xeon).", "HSE06 levels in VASP, 4 runs (97 to 99 atoms): 80 to 174 s each on 16 vCPUs (AMD EPYC, Intel Xeon).", "r²SCAN optical spectrum in VASP, 4 runs (97 to 99 atoms): 403 to 483 s each on 16 vCPUs (AMD EPYC, Intel Xeon)."]}